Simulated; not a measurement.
{"formula": "VRuSb", "space_group": "F-43m", "property": "band gap under pressure", "method": {"name": "r²SCAN, from cells of slightly less and more volume with the shape and atoms relaxed, at 0 K", "program": "dft", "known_error": "In our tests of r²SCAN on nine mostly stiff crystals without moments, the gap's dE/d ln V was on average 1.0 eV from the measured one and its dE/dP 7 meV per GPa, though a soft crystal's error per GPa can be many times that."}, "notes": ["The slopes leave out spin–orbit coupling, which can change them."], "caution": "Some of these results are doubtful; see the notes after them.", "values": {"gap_slope_with_pressure_meV_per_GPa": -3.4, "gap_slope_with_log_volume_eV": 0.59, "least_direct_gap_slope_with_log_volume_eV": -0.98, "hydrostatic_bulk_modulus_GPa": 176}, "structure": {"cell": {"a": 6.007}, "sites": [["V", "4a", 0, 0, 0], ["Ru", "4c", 0.25, 0.25, 0.25], ["Sb", "4b", 0.5, 0.5, 0.5]], "relaxed_in": "r²SCAN", "starting_structure": "a calculated one from the Materials Project"}, "ground_state": {"method": "r²SCAN", "program": "dft", "energy_above_hull_meV_per_atom": 14, "band_gap_eV": 0.45, "band_gap_with_spin_orbit_eV": 0.42, "magnetic_order": "none"}, "notes_on_the_results": {"notes": ["With 2% less and more volume (steps of 0.02 in ln V), and the shape and atoms relaxed, the pressure changes by +3.68 and −3.36 GPa, which is a bulk modulus of 176 GPa.", "The r²SCAN gap changes by −12 meV when squeezed and by +11 meV when stretched, so dE/d ln V is 0.59 eV and dE/dP is −3.4 meV per GPa.", "The least direct gap changes by +19 meV when squeezed and by −20 meV when stretched, so its dE/d ln V is −0.98 eV and its dE/dP is 5.6 meV per GPa.", "A slope of under 1 eV in the volume is within the method's error, so even its sign is unsure.", "The remaining notes are on the crystal's structure and ground state.", "In r²SCAN, a gap as narrow as this crystal's is often half the real one, or less."]}, "run_times": {"this_property": ["r²SCAN relaxation in a fixed cell, 3 runs (3 atoms, 9×9×9 k-mesh, 1 step): 5 s each on 4 vCPUs (AMD EPYC), summing to 15 s.", "r²SCAN single point with band energies, 3 runs (3 atoms, 432 k-points, bands at 35 k-points): 4 to 5 s each on 4 vCPUs (AMD EPYC), summing to 14 s.", "Together these used 1.9 vCPU-minutes."]}}